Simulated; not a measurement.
{"formula": "Nb4AlC3", "space_group": "P6_3/mmc", "property": "relaxed structure and ground state", "method": {"name": "r²SCANh", "program": "dft", "in_general": "The crystal is relaxed with density functional theory in a plane-wave PAW code, using r²SCANh, a hybrid of r²SCAN with a tenth of exact exchange, with spin. DFT starts from a learned potential's guess (PET-MAD or PET-OMat) where that lies near the starting structure, and from the starting structure too where the guess goes far. A few collinear magnetic orders are tried wherever a moment survives, and the relaxation keeps the starting symmetry unless such an order lowers it. All this is at 0 K, for perfectly ordered crystals, without zero-point energy, spin–orbit coupling, a Hubbard U or long-range dispersion forces. Here r²SCAN relaxes each crystal first and searches its magnetic orders. r²SCANh then relaxes it again on a coarser k-mesh, and its energy is corrected to the usual mesh by the change that r²SCAN shows between the two. That leaves an error of about 2 meV per atom in an insulator, and up to 20 in a metal. Where both functionals give a crystal no moments and a gap of over 0.15 eV, and r²SCAN shows that the coarser mesh displaces its structure, that is corrected in the same way."}, "notes": ["r²SCANh began from r²SCAN's result, and ran on a coarser k-mesh. Its energy is corrected to the usual mesh by the change that r²SCAN shows between the two, which in a metal leaves it uncertain by 5 to 20 meV per atom."], "values": {"volume_Å3_per_atom": 12.88, "density_g_per_cm3": 7.0, "formation_energy_eV_per_atom": -0.69, "band_gap_eV": 0.0, "magnetic_order": "none"}, "structure": {"cell": {"a": 3.137, "c": 24.181}, "sites": [["Nb", "4e", 0, 0, 0.1569], ["Nb", "4f", "1/3", "2/3", 0.0553], ["Al", "2c", "1/3", "2/3", 0.25], ["C", "2a", 0, 0, 0], ["C", "4f", "1/3", "2/3", 0.6083]], "relaxed_in": "r²SCANh", "starting_structure": "a calculated one from the Materials Project", "before_relaxation": {"space_group": "P6_3/mmc", "cell": {"a": 3.16, "c": 24.365}, "sites": [["Nb", "4e", 0, 0, 0.1572], ["Nb", "4f", "1/3", "2/3", 0.0552], ["Al", "2c", "1/3", "2/3", 0.25], ["C", "2a", 0, 0, 0], ["C", "4f", "1/3", "2/3", 0.6087]]}}, "notes_on_the_results": {"notes": ["Relaxed Nb₄AlC₃: space group P6_3/mmc, 16 atoms in the primitive cell, 12.88 Å³ per atom, 7.00 g/cm³", "Neighbours: Nb1 has 3 C at 2.16 Å, 3 Al at 2.89 Å and 9 Nb (3 at 3.05 and 6 at 3.14 Å). Nb2 has 6 C (3 at 2.22 and 3 at 2.25 Å) and 12 Nb (3 at 3.05, 6 at 3.14 and 3 at 3.23 Å) [NbC₆ octahedron]. Al has 6 Nb at 2.89 Å and 6 Al at 3.14 Å [anticuboctahedron]. C1 has 6 Nb at 2.25 Å. C2 has 6 Nb (3 at 2.16 and 3 at 2.22 Å).", "Formation energy: −0.690 eV per atom, from bcc Nb (space group Im-3m), fcc Al (space group Fm-3m) and graphite (space group P6_3/mmc).", "Magnetism: no moments. No lower state with moments came from a search in r²SCAN, or from a start with high spins in r²SCANh.", "r²SCAN had relaxed the crystal to 12.97 Å³ per atom.", "Band gap (r²SCANh): none, so it is a metal."]}, "run_times": {"this_calculation": ["r²SCAN single point, 7 runs (16 atoms): from 5 s (64 k-points) to 22 s (512 k-points) on 4 vCPUs, summing to 84 s.", "r²SCAN relaxation (16 atoms, 288 k-points, 5 steps): 24 s on 4 vCPUs (Intel Xeon 6975P-C).", "r²SCANh single point, 3 runs (16 atoms, 64 k-points): from 25 s to 68 s (spin-polarised) on 16 vCPUs (AMD EPYC), summing to 2.4 min.", "r²SCANh relaxation (16 atoms, 64 k-points, 5 steps): 1.8 min on 16 vCPUs (AMD EPYC).", "Together these used 75 vCPU-minutes."]}}